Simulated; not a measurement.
{"formula": "TiAg", "space_group": "P4/nmm", "property": "relaxed structure and ground state", "method": {"name": "BLYP", "program": "dft", "in_general": "The crystal is relaxed with density functional theory in a plane-wave PAW code, using BLYP, a GGA functional, with spin. DFT starts from a learned potential's guess (PET-MAD or PET-OMat) where that lies near the starting structure, and from the starting structure too where the guess goes far. A few collinear magnetic orders are tried wherever a moment survives, and the relaxation keeps the starting symmetry unless such an order lowers it. All this is at 0 K, for perfectly ordered crystals, without zero-point energy, spin–orbit coupling, a Hubbard U or long-range dispersion forces."}, "values": {"volume_Å3_per_atom": 18.42, "density_g_per_cm3": 7.02, "formation_energy_eV_per_atom": -0.08, "band_gap_eV": 0.0, "magnetic_order": "none"}, "structure": {"origin_choice": 2, "cell": {"a": 2.965, "c": 8.379}, "sites": [["Ti", "2c", 0.25, 0.25, 0.1117], ["Ag", "2c", 0.25, 0.25, 0.6332]], "relaxed_in": "BLYP", "starting_structure": "a calculated one from the Materials Project", "before_relaxation": {"space_group": "P4/nmm", "origin_choice": 2, "cell": {"a": 2.904, "c": 8.133}, "sites": [["Ti", "2c", 0.25, 0.25, 0.1165], ["Ag", "2c", 0.25, 0.25, 0.6267]]}}, "notes_on_the_results": {"notes": ["Relaxed TiAg: space group P4/nmm, 4 atoms in the primitive cell, 18.42 Å³ per atom, 7.02 g/cm³", "Neighbours: Ti has 8 Ti (4 at 2.81 and 4 at 2.97 Å) and 4 Ag at 2.99 Å [cuboctahedron]. Ag has 8 Ag (4 at 2.97 and 4 at 3.06 Å) and 4 Ti at 2.99 Å [cuboctahedron].", "Formation energy: −0.080 eV per atom, from hcp Ti (space group P6_3/mmc) and fcc Ag (space group Fm-3m).", "Magnetism: no moments. No lower state came from starting with parallel spins.", "Band gap (BLYP): none, so it is a metal. The density of states at the Fermi level, averaged over about 0.1 eV, is 0.51 per eV per atom."]}, "run_times": {"this_calculation": ["BLYP single point, 4 runs (4 atoms): from 4 s to 5 s (both of those: 432 k-points, spin-polarised, light settings) on 4 vCPUs (AMD EPYC), summing to 18 s.", "BLYP relaxation, 2 runs (4 atoms, 7 steps): 10 s (588 k-points) and 34 s (2,890 k-points) on 4 vCPUs (AMD EPYC).", "BLYP single point with band energies (4 atoms, 588 k-points, bands at 288 k-points): 9 s on 4 vCPUs (AMD EPYC).", "Together these used 4.7 vCPU-minutes."]}}